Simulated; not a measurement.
{"formula": "Sc4BiSbSe2", "space_group": "P2/m", "property": "Bader charges", "method": {"name": "r²SCAN, with Bader's analysis of the density", "program": "our DFT code", "known_error": "In our tests on over 100 crystals, our DFT code's and VASP's mean charges of an element differed by 0.01 e in the median, and by about 0.3 e at most, in perchlorates, where our DFT code's match a calculation with all the electrons."}, "notes": ["A Bader charge is not an oxidation state: in a salt it's usually smaller, and in an alloy it also counts how the atoms share the space.", "Our own script averages the atoms' charges, and gives any maximum of the density on a bond between two like atoms of a non-metal or metalloid to those atoms.", "Electrons between the atoms, as in an electride, count as an atom's unless the density has a maximum there.", "The values leave out spin–orbit coupling."], "values": {"mean_charges_e": {"Sc": 1.57, "Bi": -1.52, "Sb": -1.66, "Se": -1.56}, "mean_basin_volumes_Å3": {"Sc": 12.1, "Bi": 38.0, "Sb": 37.2, "Se": 31.1}}, "structure": {"cell": {"a": 6.968, "b": 4.013, "c": 7.033, "beta": 109.26}, "sites": [["Sc", "2m", 0.249, 0, 0.7342], ["Sc", "2n", 0.2621, 0.5, 0.2704], ["Bi", "1a", 0, 0, 0], ["Sb", "1e", 0.5, 0.5, 0], ["Se", "1f", 0, 0.5, 0.5], ["Se", "1g", 0.5, 0, 0.5]], "relaxed_in": "r²SCAN", "starting_structure": "a calculated one from the Alexandria database"}, "ground_state": {"method": "r²SCAN", "program": "our DFT code", "energy_above_hull_meV_per_atom": 47, "magnetic_order": "none"}, "run_times": {"this_property": ["Our DFT code, r²SCAN single point with Bader charges (8 atoms, 432 k-points): 13 s on 16 vCPUs (AMD EPYC)."]}}